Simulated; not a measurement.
{"formula": "NiPt3Si4", "space_group": "P2_1/m", "property": "orbital make-up of the electronic states", "method": {"name": "r²SCAN, with Löwdin's projections of the states", "program": "our DFT code", "known_error": "In our tests on 61 crystals, our DFT code and VASP agreed within 0.05 eV on a centre and 1 point on a share nine times in ten, but another choice of orbitals often changes a share by 10 to 60% of itself, and typically moves a centre by 0.1 eV, or by 0.3 for an early metal's d and 0.7 for a metal's p."}, "notes": ["Our DFT code projects the states on free atoms' orbitals, made orthogonal by Löwdin's method, and our own script averages over energy, so counts and shares are approximate.", "A shell's centre is the mean energy of the middle 80% of its filled states, over all its element's atoms, and its marks are the means around their 10% and 90% points. Its count includes its share of the bonds, so a formally empty shell has one too.", "Energies are from the Fermi level, and states are counted down to −12 eV, or −17 for Si 3p. A shell may have gaps between its marks, so its centre is a mean and needn't be a level. Weight in a distant band can pull a mark far out, and the centre too.", "Densities of states are of both spins, and are converged to about 5%, except beside narrow peaks and in dips. Those at the Fermi level are averaged over about 0.1 eV, so beside a steep edge they take in its tail.", "The rest of the states lies in shells that aren't named, such as most elements' outer s, or in no orbital, as between the atoms. Most metals' empty p shells aren't projected on, so their neighbours' counts and shares take in part of that weight.", "These states are calculated without spin–orbit coupling, which would split Pt 5d."], "structure": {"cell": {"a": 5.475, "b": 3.542, "c": 11.809, "beta": 90.08}, "sites": [["Ni", "2e", 0.002, 0.25, 0.3491], ["Pt", "2e", 0.5013, 0.25, 0.9006], ["Pt", "2e", 0.503, 0.25, 0.4035], ["Pt", "2e", 0.9995, 0.25, 0.841], ["Si", "2e", 0.306, 0.25, 0.7001], ["Si", "2e", 0.3152, 0.25, 0.217], ["Si", "2e", 0.82, 0.25, 0.0419], ["Si", "2e", 0.8422, 0.25, 0.5395]], "relaxed_in": "r²SCAN", "starting_structure": "an ordered model of a disordered alloy, made by putting other elements into a structure from the Materials Project or the Crystallography Open Database and relaxing it with the learned potential PET-OMat"}, "values": {"filled_shells": {"Ni 3d": {"electrons_per_atom": 8.9, "centre_eV": -2.87, "lower_mark_eV": -4.8, "upper_mark_eV": -1.6}, "Pt 5d": {"electrons_per_atom": 8.9, "centre_eV": -5.15, "lower_mark_eV": -7.7, "upper_mark_eV": -2.7}, "Si 3p": {"electrons_per_atom": 2.8, "centre_eV": -5.12, "lower_mark_eV": -9.2, "upper_mark_eV": -1.5}}, "states_at_the_fermi_level_per_eV_per_atom": 0.25, "mean_states_per_eV_per_atom_in_ranges_from_the_fermi_level": {"−1.5 to 0 eV": 0.23, "−0.3 to 0 eV": 0.24, "0 to 0.3 eV": 0.29, "0 to 1.5 eV": 0.31}, "shares_at_the_fermi_level_percent": {"Si 3p": 36, "Pt 5d": 25, "Ni 3d": 19, "the rest": 19}, "states_at_the_fermi_level_per_eV_per_atom_of_its_element": {"Ni 3d": 0.39, "Pt 5d": 0.17, "Si 3p": 0.18}}, "ground_state": {"method": "r²SCAN", "program": "our DFT code", "energy_above_hull_meV_per_atom": 5, "magnetic_order": "none"}, "notes_on_the_results": {"notes": ["Within 1.5 eV of the Fermi level the density of states, per eV and atom and averaged over about 0.1 eV, is highest (0.39) at +1.35 eV. Within 1.5 eV of the Fermi level it is lowest (0.19) at −1.20 eV."]}, "run_times": {"this_property": ["Our DFT code, r²SCAN single point with density of states (16 atoms, 210 k-points, 1,368-point k-mesh for the density of states): 82 s on 16 vCPUs (Intel Xeon)."]}}